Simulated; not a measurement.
{"formula": "Y2AuSe", "space_group": "Cmcm", "property": "orbital make-up of the electronic states", "method": {"name": "r²SCAN, with Löwdin's projections of the states", "program": "our DFT code", "known_error": "In our tests on 61 crystals, our DFT code and VASP agreed within 0.05 eV on a centre and 1 point on a share nine times in ten, but another choice of orbitals often changes a share by 10 to 60% of itself, and typically moves a centre by 0.1 eV, or by 0.3 for an early metal's d and 0.7 for a metal's p."}, "notes": ["Our DFT code projects the states on free atoms' orbitals, made orthogonal by Löwdin's method, and our own script averages over energy, so counts and shares are approximate.", "A shell's centre is the mean energy of the middle 80% of its filled states, over all its element's atoms, and its marks are the means around their 10% and 90% points. Its count includes its share of the bonds, so a formally empty shell has one too.", "Energies are from the Fermi level, and states are counted down to −12 eV, or −17 for Y 4d and Se 4p. A shell may have gaps between its marks, so its centre is a mean and needn't be a level. Weight in a distant band can pull a mark far out, and the centre too.", "Densities of states are of both spins, and are converged to about 5%, except beside narrow peaks and in dips. Those at the Fermi level are averaged over about 0.1 eV, so beside a steep edge they take in its tail.", "The rest of the states lies in shells that aren't named, such as most elements' outer s, or in no orbital, as between the atoms. Most metals' empty p shells aren't projected on, so their neighbours' counts and shares take in part of that weight.", "The d shell of Y is wide enough to take in part of the neighbours' states, so its weight in the filled states and at the Fermi level can be too high.", "These states are calculated without spin–orbit coupling, which would split Au 5d and Se 4p."], "values": {"filled_shells": {"Y 4d": {"electrons_per_atom": 2.1, "centre_eV": -2.86, "lower_mark_eV": -7.4, "upper_mark_eV": -0.3}, "Au 5d": {"electrons_per_atom": 9.5, "centre_eV": -5.12, "lower_mark_eV": -5.9, "upper_mark_eV": -4.2}, "Se 4p": {"electrons_per_atom": 4.7, "centre_eV": -4.83, "lower_mark_eV": -6.0, "upper_mark_eV": -3.8}}, "states_at_the_fermi_level_per_eV_per_atom": 0.47, "mean_states_per_eV_per_atom_in_ranges_from_the_fermi_level": {"−1.5 to 0 eV": 0.47, "−0.3 to 0 eV": 0.54, "0 to 0.3 eV": 0.44, "0 to 1.5 eV": 0.65}, "shares_at_the_fermi_level_percent": {"Y 4d": 75, "Au 5d": 3, "Se 4p": 3, "the rest": 18}, "states_at_the_fermi_level_per_eV_per_atom_of_its_element": {"Y 4d": 0.71, "Au 5d": 0.065, "Se 4p": 0.057}}, "structure": {"cell": {"a": 3.947, "b": 22.831, "c": 4.288}, "sites": [["Y", "4c", 0, 0.0657, 0.25], ["Y", "4c", 0, 0.3204, 0.25], ["Au", "4c", 0, 0.4542, 0.25], ["Se", "4c", 0, 0.1929, 0.25]], "relaxed_in": "r²SCAN", "starting_structure": "a calculated one from the Alexandria database"}, "ground_state": {"method": "r²SCAN", "program": "our DFT code", "energy_above_hull_meV_per_atom": 4, "magnetic_order": "none"}, "notes_on_the_results": {"notes": ["Within 1.5 eV of the Fermi level the density of states, per eV and atom and averaged over about 0.1 eV, is highest (0.94) at +0.85 eV. Within 1.5 eV of the Fermi level it is lowest (0.11) at the lower end of that range."]}, "run_times": {"this_property": ["Our DFT code, r²SCAN single point with density of states (8 atoms, 648 k-points, 4,335-point k-mesh for the density of states): 42 s on 16 vCPUs (AMD EPYC)."]}}